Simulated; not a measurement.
{"formula": "NiGa2O4", "space_group": "P4_122", "property": "a calculation that gave no result", "of": {"calculation": "the electrons' response", "settings": {"functional": "hse06"}}, "method": {"name": "the electrons' response in HSE06, for the crystal as relaxed in r²SCAN+U (U = 2.4 eV on Ni)", "program": "dft"}, "notes": ["The remaining notes are on the crystal's structure and ground state.", "In our tests on oxides of divalent Mn or Ni, the gap in r²SCAN with a U was mostly too narrow, by up to 1.8 eV.", "r²SCAN+U can choose the wrong magnetic order, or give one to a crystal that really has none."], "structure": {"cell": {"a": 5.85, "c": 8.252}, "sites": [["Ni", "4a", 0, 0.2445, 0], ["Ga", "4b", 0.5, 0.242, 0], ["Ga", "4c", 0.2536, 0.2536, 0.375], ["O", "8d", 0.0104, 0.2589, 0.7503], ["O", "8d", 0.259, 0.4862, 0.9901]], "relaxed_in": "r²SCAN+U (U = 2.4 eV on Ni)", "starting_structure": "a calculated one from the Open Quantum Materials Database"}, "ground_state": {"method": "r²SCAN+U", "program": "dft", "energy_above_hull_meV_per_atom": 0, "magnetic_order": "antiferromagnetic"}, "notes_on_the_results": {"notes": ["It was stopped before it finished."]}, "run_times": {"this_calculation": ["HSE06 single point (56 atoms, 3×3×3 k-mesh, spin-polarised): 2.9 min on 16 vCPUs (AMD EPYC).", "HSE06 DFPT permittivity and Born charges with their ground state, unfinished (56 atoms, 3×3×3 k-mesh, spin-polarised): 10 h on 32 vCPUs (AMD EPYC).", "Together these used 321 vCPU-hours."]}}